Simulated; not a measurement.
{"formula": "Ba2FePdO6", "space_group": "Fm-3m", "property": "a calculation that gave no result", "of": {"calculation": "a calculation of field gradients", "settings": {"element": "O", "spin_orbit": false}}, "method": {"name": "a calculation of field gradients, for the crystal as relaxed in r²SCAN+U (U = 2.5 eV on Fe)", "program": "dft"}, "notes": ["The remaining notes are on the crystal's structure and ground state.", "r²SCAN+U can choose the wrong magnetic order, or give one to a crystal that really has none."], "caution": "The crystal's structure or ground state is in some doubt; see the notes after the results.", "structure": {"cell": {"a": 8.03}, "sites": [["Ba", "8c", 0.25, 0.25, 0.25], ["Fe", "4a", 0, 0, 0], ["Pd", "4b", 0.5, 0.5, 0.5], ["O", "24e", 0.2492, 0, 0]], "relaxed_in": "r²SCAN+U (U = 2.5 eV on Fe)", "starting_structure": "a calculated one from the Alexandria database"}, "ground_state": {"method": "r²SCAN+U", "program": "dft", "energy_above_hull_meV_per_atom": 78, "magnetic_order": "antiferromagnetic"}, "notes_on_the_results": {"notes": ["The electrons settled in another state when they were calculated again.", "The remaining notes are on the crystal's structure and ground state.", "The Pd ions lie on a symmetry axis and, by a rough count from the net moment, may have their d level partly filled. Uniform strains that split it led to no clearly lower state, but no run started from a Jahn–Teller distortion that alternates from ion to ion. So r²SCAN+U could have missed a gap that needs such a distortion, or an order of the orbitals or charges.", "The crystal comes out as a metal with its U, which suits insulators: a U favours moments, and an order of charges or orbitals that would open a gap can be missed."]}, "run_times": {"this_calculation": ["r²SCAN+U single point with electric field gradients, 3 runs (20 atoms, 864 k-points, spin-polarised): 21 to 23 min each on 16 vCPUs (AMD EPYC), summing to 66 min."]}}